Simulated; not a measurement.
{"formula": "Nb6CoAl", "space_group": "Pm-3", "property": "relaxed structure and formation energy", "method": {"name": "r²SCAN", "program": "dft", "known_error": "On magnetic metals in our tests, it missed measured formation enthalpies by 0.08 eV per atom and volumes by 2% on average. Its competing phases and elements may have used any of our builds. Put on one zero, their energies agreed within 0.13 meV per atom in nine of ten, but about one magnetic run in fifty ended in another state."}, "notes": ["A learned potential took the relaxation's first steps, and DFT finished it. No distortion of lower symmetry was looked for, except any that an order of spins or orbitals brings, so the crystal may be unstable against one.", "The hull is built from a list of measured and predicted phases of these elements, in the same method. Most of those were relaxed by a learned potential and then loosely by DFT, which in a few left the potential's cell as it was.", "In our tests the cohesive energies of 22 transition metals missed by 0.4 eV per atom on average, and a compound carries its elements' errors in proportion.", "The states at the Fermi level are averaged over about 0.1 eV.", "The formation energy is relative to bcc Nb, ferromagnetic fcc Co (lower in r²SCAN than its usual form) and fcc Al.", "Our list of phases has no other structure of this formula, so none was compared.", "r²SCAN puts the magnetic metals Cr, Fe and Co too low in energy beside many of their compounds, so one that has been made can seem unstable, most of all where that element is among its competing phases. In our tests, the formation energies of CoSb, Co₂P, Zr₂Co, HfCo₂, FeGe, FeSi and Cr₃Si lay about 0.1 to 0.2 eV per atom above measured ones, but those of Pt's alloys with Cr or Fe (CrPt₃, FePt, FePt₃ and Fe₃Pt) lay about as far below.", "r²SCAN can give a metal moments that are too large, or that the real one lacks, and can choose the wrong order."], "values": {"formation_energy_eV_per_atom": -0.122, "energy_above_hull_meV_per_atom": 58, "cohesive_energy_eV_per_atom": 5.99, "band_gap_eV": 0.0, "states_at_fermi_level_per_eV_per_atom": 1.0, "unenhanced_sommerfeld_coefficient_mJ_per_K2_per_mol_of_atoms": 2.35, "density_g_per_cm3": 7.94, "volume_Å3_per_atom": 16.81, "magnetic_order": "ferromagnetic", "kind_of_order_is_decided_in_this_method": true, "net_moment_μB_per_formula_unit": 1.07, "dimensions_of_bonding": 3, "is_polar": false, "nearest_neighbours_Å": {"Nb–Nb": 2.5, "Nb–Co": 2.85, "Nb–Al": 2.88}, "neighbours": {"Nb": "10 Nb (1 at 2.50, 1 at 2.62 and 8 at 3.14 Å), 2 Co at 2.85 Å and 2 Al at 2.88 Å", "Co": "12 Nb at 2.85 Å [icosahedron]", "Al": "12 Nb at 2.88 Å [icosahedron]"}, "lowest_mixture_of_other_formulas": [{"formula": "Nb", "share_of_atoms": 0.562}, {"formula": "Co2NbAl", "space_group": "Fm-3m", "share_of_atoms": 0.25, "formation_energy_eV_per_atom": -0.458, "structure_is_from": "the Materials Project"}, {"formula": "Nb2Al", "space_group": "P4_2/mnm", "share_of_atoms": 0.188, "formation_energy_eV_per_atom": -0.349, "structure_is_from": "the Materials Project"}], "energy_above_that_mixture_meV_per_atom": 58}, "structure": {"cell": {"a": 5.124}, "sites": [["Nb", "6f", 0.2441, 0, 0.5], ["Co", "1a", 0, 0, 0], ["Al", "1b", 0.5, 0.5, 0.5]], "relaxed_in": "r²SCAN", "before_relaxation": {"source": "a calculated one from the Alexandria database", "space_group": "Pm-3", "cell": {"a": 5.15}, "sites": [["Nb", "6f", 0.2455, 0, 0.5], ["Co", "1a", 0, 0, 0], ["Al", "1b", 0.5, 0.5, 0.5]]}}, "run_times": {"relaxation_and_ground_state": ["The learned potential PET-OMat, first guess at the structure, which DFT may not use (8 atoms): 6 s on 4 vCPUs (Intel Xeon).", "r²SCAN single point, 7 runs: from 6 s (8 atoms, 250 k-points, light settings) to 21 s (8 atoms, 864 k-points, spin-polarised) on 4 vCPUs (AMD EPYC), summing to 92 s.", "r²SCAN single point, 4 runs (spin-polarised): from 9 s (16 atoms, 128 k-points, light settings) to 34 s (16 atoms, 432 k-points) on 16 vCPUs (AMD EPYC), summing to 83 s.", "r²SCAN relaxation, 2 runs (spin-polarised, 5 steps): 9 s (8 atoms, 250 k-points) and 29 s (16 atoms, 144 k-points) on 16 vCPUs (AMD EPYC).", "r²SCAN single point with band energies (8 atoms, 864 k-points, bands at 100 k-points, spin-polarised): 12 s on 16 vCPUs (AMD EPYC).", "Together these used 42 vCPU-minutes."]}}